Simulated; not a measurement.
{"formula": "Cu2ZnSnS4", "space_group": "P-42m", "property": "effective masses", "method": {"name": "r²SCAN without spin–orbit coupling or phonons, as the bare bands' conductivity masses, averaged over each edge's carriers at 300 K", "program": "The DFT code and BoltzTraP2 26.3.1"}, "notes": ["A carrier's mass is the harmonic mean over directions.", "The distance to the next band is the least at one k-point, among the states within 0.1 eV of the edge.", "Spin–orbit coupling splits a degenerate valence top, and can make the holes' density-of-states mass lighter.", "The remaining notes are on the crystal's structure and ground state.", "r²SCAN puts Cu's and Ag's filled d levels too high, so such a compound's gap is typically 0.6 to 1.1 eV too narrow, and can close."], "caution": "Some of these results are doubtful; see the notes after them.", "structure": {"cell": {"a": 5.405, "c": 5.426}, "sites": [["Cu", "2e", 0.5, 0, 0], ["Zn", "1b", 0.5, 0.5, 0.5], ["Sn", "1c", 0, 0, 0.5], ["S", "4n", 0.2578, 0.2578, 0.2345]], "relaxed_in": "r²SCAN", "starting_structure": "a calculated one from the Open Quantum Materials Database"}, "values": {"electron_mass_mₑ": 0.32, "electron_masses_by_direction_mₑ": {"in the ab plane": 0.31, "along c": 0.33}, "electron_density_of_states_mass_mₑ": 0.31, "effective_density_of_conduction_states_at_300_K_per_cm3": 4.3e+18, "conduction_bottom_at": "A", "distance_to_the_next_conduction_band_eV": 1.79, "hole_mass_mₑ": 0.76, "hole_masses_by_direction_mₑ": {"in the ab plane": 0.7, "along c": 0.94}, "hole_density_of_states_mass_mₑ": 1.6, "effective_density_of_valence_states_at_300_K_per_cm3": 4.9e+19, "valence_top_at": "Γ", "distance_to_the_next_valence_band_eV": 0.0}, "ground_state": {"method": "r²SCAN", "program": "dft", "energy_above_hull_meV_per_atom": 6, "magnetic_order": "none"}, "notes_on_the_results": {"notes": ["Two bands meet at the valence top.", "The gap of these bands, 0.19 eV, is well under HSE06's with spin–orbit coupling, 0.98, so their edges may be other states than the real ones, or have other shapes."], "on_the_method": {"known_error": "These bands' gap is far from HSE06's, which our tests don't cover, and a light band's mass can then be off by a factor of two or more."}}, "run_times": {"this_property": ["r²SCAN single point with band energies, 2 runs (8 atoms, 128 k-points): 17 s (bands at 45 k-points) and 31 s (bands at 166 k-points) on 4 vCPUs (AMD EPYC).", "r²SCAN single point with band energies, 4 runs (8 atoms, 128 k-points): from 10 s (bands at 251 k-points) to 17 s (bands at 320 k-points) on 16 vCPUs (AMD EPYC), summing to 53 s.", "BoltzTraP2, band interpolation and Boltzmann transport (8 atoms, 4 bands, 684 irreducible k-points): 19 s on 4 vCPUs (Intel Xeon).", "Together these used 19 vCPU-minutes."]}}